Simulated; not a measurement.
{"formula": "MnGa2Se4", "space_group": "I-42m", "property": "Raman spectrum", "method": {"name": "harmonic modes at Γ, from force constants by displacements in r²SCAN, and Born charges and Raman tensors by perturbation theory in PBEsol, with Placzek's formula for a powder's areas at 532 nm and 300 K, off resonance", "program": "The DFT code, with our own scripts for the modes, their symmetries and their areas", "known_error": "In our tests on 11 magnets with a gap, ten of them with a U, half of 62 measured Raman lines were met within 1.2%, and nine in ten within 3.8%."}, "notes": ["Strongest means of largest area. Widths aren't calculated, and a narrow line may stand taller.", "At third order the DFT code takes a magnet only in a GGA without a U, whose gap is usually far too narrow, and the response may then be several times too large. So the lines' areas, the permittivity and any longitudinal frequency are unsettled, and nothing that rests on them counts as a value.", "Only a few kinds of bond are examined in naming a mode's motion, so it may also stretch others.", "Scattering by magnons is left out.", "The remaining notes are on the crystal's structure and ground state.", "A real form can lie above another if it is made at high pressure or temperature. DFT can also misrank two forms, as r²SCAN puts rutile above anatase, and hcp Co above bcc.", "r²SCAN can choose the wrong magnetic order, or give one to a crystal that really has none."], "caution": "Some of these results are doubtful; see the notes after them.", "values": {"lines_allowed_by_symmetry": 12, "strongest_line_cm-1": null, "strongest_line_percent_of_area": null, "strongest_line_efficiency_1e-9_per_cm_per_sr": null, "total_efficiency_1e-9_per_cm_per_sr": null, "lines": [{"frequency_cm-1": 78, "symmetry": "E", "area_percent_of_strongest": null, "kinetic_energy_and_motion": "Se 57%, Ga 23%, Mn 20%"}, {"frequency_cm-1": 90, "symmetry": "B1", "area_percent_of_strongest": null, "kinetic_energy_and_motion": "Ga 58%, Se 42%"}, {"frequency_cm-1": 107, "symmetry": "E", "area_percent_of_strongest": null, "kinetic_energy_and_motion": "Se 62%, Ga 28%"}, {"frequency_cm-1": 115, "symmetry": "B2", "area_percent_of_strongest": null, "kinetic_energy_and_motion": "Se 67%, Mn 32%"}, {"frequency_cm-1": 136, "symmetry": "A1", "area_percent_of_strongest": null, "kinetic_energy_and_motion": "Se 100%"}, {"frequency_cm-1": 194, "symmetry": "A1", "area_percent_of_strongest": null, "kinetic_energy_and_motion": "Se 100%"}, {"frequency_cm-1": 216, "symmetry": "E", "area_percent_of_strongest": null, "kinetic_energy_and_motion": "Ga 38%, Se 33%, Mn 29%; stretches Ga–Se and Mn–Se"}, {"frequency_cm-1": 219, "symmetry": "B2", "area_percent_of_strongest": null, "kinetic_energy_and_motion": "Mn 55%, Se 45%; stretches Mn–Se"}, {"frequency_cm-1": 220, "symmetry": "E", "area_percent_of_strongest": null, "kinetic_energy_and_motion": "Se 48%, Mn 28%, Ga 24%; stretches Ga–Se and Mn–Se"}, {"frequency_cm-1": 227, "symmetry": "E", "area_percent_of_strongest": null, "kinetic_energy_and_motion": "Ga 59%, Se 38%; stretches Ga–Se"}, {"frequency_cm-1": 236, "symmetry": "B1", "area_percent_of_strongest": null, "kinetic_energy_and_motion": "Se 58%, Ga 42%; stretches Ga–Se"}, {"frequency_cm-1": 270, "symmetry": "B2", "area_percent_of_strongest": null, "kinetic_energy_and_motion": "Ga 72%, Se 26%; stretches Ga–Se"}], "optical_modes_by_where_symmetry_allows_them": {"Raman": "2A1 + 2B1", "Raman and infrared": "3B2 + 5E", "neither Raman nor infrared": "A2"}, "mean_electronic_permittivity_in_PBEsol": null}, "structure": {"cell": {"a": 5.469, "c": 11.677}, "sites": [["Mn", "2a", 0, 0, 0], ["Ga", "4d", 0, 0.5, 0.25], ["Se", "8i", 0.232, 0.232, 0.3755]], "relaxed_in": "r²SCAN", "starting_structure": "a calculated one from the Materials Project"}, "ground_state": {"method": "r²SCAN", "program": "dft", "energy_above_hull_meV_per_atom": 12, "magnetic_order": "antiferromagnetic"}, "notes_on_the_results": {"notes": ["Those differ slightly, which adds to the error of any difference between the runs, and can by itself fail a check.", "By the unsettled areas, the line of largest area, at 194 cm⁻¹ and of symmetry A1, has an efficiency of 9224 × 10⁻⁹ per cm and steradian, and 67% of the area of all the transverse lines. Together, they have 13808 × 10⁻⁹ per cm and steradian.", "In the vibration at 194 cm⁻¹, with the largest move of an atom taken as 0.1 Å, the first-order changes of length include +0.06 Å for Ga–Se (2.43 Å long) and −0.08 Å for Mn–Se (2.53 Å long).", "The Raman tensors hadn't quite settled with the k-points and the real-space grids. The DFT code bounds their error by 16% of the largest entry, and a strength goes as their square.", "With a least direct gap of only 0.75 eV in PBEsol, the Raman strengths are rough, and in our test a gap of 1.2 eV gave ZnO the wrong strongest line. They grow fast as a gap narrows, so any error in the gap shows in them, and a laser of 2.33 eV that is near the real gap, or above it, gives other strengths, by resonance.", "Polar modes are given at their transverse frequencies, with only the Raman area that is scattered within about 15 cm⁻¹ of those. Their longitudinal and oblique waves scatter at other frequencies, up to 287 cm⁻¹, and are left out of the lines, the total and the shares.", "A separate calculation of its harmonic spectrum, by frozen waves, found no imaginary mode at its own wavevectors.", "The remaining notes are on the crystal's structure and ground state.", "The crystal lies 12 meV per atom above another structure of this formula, a measured one (COD 7222755) in space group I-4.", "Without a U, the gap in r²SCAN of a compound with moments on an open d shell can be several times too narrow."]}, "run_times": {"this_property": ["r²SCAN finite-difference Γ-point phonons with their ground state (14 atoms, 64 k-points, spin-polarised): 3.5 min on 16 vCPUs (AMD EPYC).", "PBEsol single point, 3 runs (14 atoms, spin-polarised): from 12 s (32 k-points) to 33 s (128 k-points) on 4 vCPUs (Intel Xeon), summing to 66 s.", "PBEsol DFPT Raman tensors and χ⁽²⁾ with their ground state (14 atoms, 50 k-points, 600-point k-mesh for the field's response in a reduced basis, spin-polarised): 32 min on 16 vCPUs (AMD EPYC).", "PBEsol DFPT permittivity and Born charges with their ground state (14 atoms, 64 k-points, 240-point k-mesh for the field's response in a reduced basis, spin-polarised): 10 min on 16 vCPUs (Intel Xeon).", "PBEsol DFPT permittivity and Born charges with their ground state (14 atoms, 294 k-points, further k-points of its own for the field's response, spin-polarised): 55 s on 16 vCPUs (AMD EPYC).", "PBEsol single point with band energies (14 atoms, 128 k-points, bands at 55 k-points, spin-polarised): 17 s on 16 vCPUs (AMD EPYC).", "PBEsol single point with band energies (14 atoms, 128 k-points, bands at 12 k-points, spin-polarised): 47 s on 4 vCPUs (Intel Xeon).", "Together these used 13 vCPU-hours."]}}